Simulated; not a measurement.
{"formula": "DyNiSb", "space_group": "F-43m", "property": "the gap and the moments in a hybrid functional", "method": {"name": "a hybrid functional, starting from the crystal as relaxed in r²SCAN", "program": "dft", "settings": {"hybrid": "B3LYP"}, "run_in": "B3LYP", "as_run": ["The DFT code calculated the crystal as relaxed in r²SCAN, with no atom moved, in B3LYP, which has 20% exact exchange at every range, with parameters fitted to molecules."], "in_general": "Bands and any moments are made self-consistent in the hybrid from the ground state's magnetic order, with atoms held and without spin–orbit coupling. The less a crystal screens, the more exact exchange it needs. In our tests against 125 nonmagnetic solids' measured gaps, HSE06 was mostly nearer where PBE0 gave under 5 eV, which averaged 0.5 too wide. PBE0 was nearer above. Beyond 6.5 eV both fell short. The DFT code gives the levels and the moments, and our own scripts find the band edges among them.", "caveats": ["The 4f electrons of Dy are held in the core, so these bands lack their levels, some of which may really lie inside a gap.", "Our PAW files hold the 4f electrons of Dy in the core, as those of a trivalent ion, so its 4f moments and levels are left out unless a method treats that shell by name."]}, "notes": ["The DFT code calculated the crystal as relaxed in r²SCAN, with no atom moved, in B3LYP, which has 20% exact exchange at every range, with parameters fitted to molecules.", "The 4f electrons of Dy are held in the core, so these bands lack their levels, some of which may really lie inside a gap."], "structure": {"cell": {"a": 6.309}, "sites": [["Dy", "4a", 0, 0, 0], ["Ni", "4c", 0.25, 0.25, 0.25], ["Sb", "4b", 0.5, 0.5, 0.5]], "relaxed_in": "r²SCAN", "starting_structure": "a measured one from the Crystallography Open Database"}, "values": {"band_gap_by_B3LYP_in_eV": 0.91}, "notes_on_the_results": {"notes": ["Band gap (B3LYP): 0.91 eV, indirect, from Γ to X. The least direct gap is 1.92 eV, at a point near k = (0.17, 0.06, 0). r²SCAN's own gap is 0.42 eV, and its least direct gap is 1.33 eV. Here k is in the reciprocal axes of the conventional cell."]}, "run_times": {"this_calculation": ["B3LYP single point (3 atoms, 6×6×6 k-mesh): 8 s on 16 vCPUs (AMD EPYC).", "B3LYP single point with band energies (3 atoms, 6×6×6 k-mesh, bands at 1 k-point): 12 s on 16 vCPUs (Intel Xeon).", "Together these used 5.3 vCPU-minutes."]}}